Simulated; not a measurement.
{"formula": "InAsF6", "space_group": "R-3", "property": "point defect", "of": {"defect": "F vacancy"}, "method": {"name": "r²SCAN supercell at one k-point, searched from several starting structures in PBEsol, corrected for its size, and set against HSE06's band edges", "program": "VASP 6.6.1, with our DFT code for the band edges and the permittivity, and pydefect 0.10.1 for the correction", "known_error": "Seven anion vacancies' levels were 0.6 eV from measured ones on average; formation energies were 0.5 eV off for Schottky and Frenkel pairs, nearly all in halides, and a like calculation of neutral oxygen vacancies was 0.8 eV off."}, "notes": ["Charges from +1 to −3 were calculated, in a supercell of 64 atoms whose images lie 10.0 Å apart. There, at one mean-value k-point, away from Γ, VASP relaxed nine defect structures with PBEsol, and then, with r²SCAN, the best at each charge that the defect held. A relaxation stops, often at its first step in the second functional, once it is predicted to gain under 4 meV more in the first or 8 meV in the second, and that gain is counted. One that runs out of steps may have up to 50 meV left. The size correction (after Kumagai and Oba) uses a static permittivity of 14 to 29 by axis.", "The remaining notes are on the crystal's structure and ground state.", "The gap of a halide in r²SCAN is typically 25 to 35% too narrow, by our tests."], "caution": "Some of these results are doubtful; see the notes after them.", "structure": {"cell": {"a": 7.447, "c": 7.561}, "sites": [["In", "3a", 0, 0, 0], ["As", "3b", 0, 0, 0.5], ["F", "18f", 0.0593, 0.2128, 0.6344]], "relaxed_in": "r²SCAN", "starting_structure": "a calculated one from the Materials Project"}, "values": {"host_band_gap_eV": 4.78, "stable_charges": [1, 0, -1], "further_charges_may_be_stable": true, "transition_levels": [{"charges": "+1/0", "above_valence_band_eV": 0.95, "below_conduction_band_eV": 3.83}, {"charges": "0/-1", "above_valence_band_eV": 1.82, "below_conduction_band_eV": 2.96}], "formation_energy_with_fermi_level_at_valence_band_top_eV": {"+1": -0.48, "0": 0.48, "-1": 2.3}, "formation_energy_with_fermi_level_in_mid_gap_eV": -0.09, "growth_for_these_energies": {"favours_the_defect": "most", "chemical_potentials_from_elements_at_0_K_eV": {"F": -3.03}, "in_equilibrium_with": ["the phases into which the crystal would decompose, in its place", "elemental As", "solid AsF₃ from the Materials Project"]}, "opposite_growth": {"chemical_potentials_from_elements_at_0_K_eV": {"F": -2.15}, "in_equilibrium_with": ["the phases into which the crystal would decompose, in its place", "solid AsF₃ from the Materials Project", "solid As₂F₈ (structure by analogy)"], "adds_to_formation_energy_eV": 0.87}, "unpaired_electrons": {"+1": 0, "0": 1, "-1": 0}, "capture_of_a_carrier": {"charge_before": 0, "captures": "electron", "zero_phonon_line_eV": 2.96, "relaxation_energy_eV": 1.65, "mean_phonon_energy_meV": 35, "huang_rhys_factor": null, "classical_barrier_to_nonradiative_capture_eV": 0.26, "emission_peak_if_radiative_eV": 1.31, "emission_width_at_300_K_eV": 0.74}}, "ground_state": {"method": "r²SCAN", "program": "our DFT code", "energy_above_hull_meV_per_atom": 279, "magnetic_order": "none"}, "notes_on_the_results": {"notes": ["Aligned by the mean electrostatic potential, HSE06's valence-band top lies 0.35 eV below r²SCAN's, and its conduction-band bottom 0.50 eV above r²SCAN's, whose gap is 3.94 eV with the supercell's settings. Unless it is said below, a deep level stays put while those edges move, so its depth changes by that edge's shift.", "At a charge of +1, its nearest As (at first 1.74 Å away) moves about 0.25 Å outwards. At a charge of 0, with one unpaired electron and 68% of the atoms' spin on one In, its nearest As (at first 1.74 Å away) moves about 0.05 Å inwards. At a charge of −1, its nearest As (at first 1.74 Å away) moves about 0.2 Å inwards. At a charge of −3, one F atom nearby moves 1.1 Å, to lie between two empty sites, and then has 2 In at 2.25 to 2.36 Å, 1 As at 2.61 Å and 1 F at 2.69 Å, while one other F atom moves 0.7 Å.", "These energies put the crystal 279 meV per atom above its competing phases of other formulas, so it is taken as level with them, which narrows the chemical potentials' range or fixes them.", "At a charge of 0 the defect can capture an electron from the conduction-band bottom, which frees 2.96 eV. The atoms then move, by 10.7 amu^½ Å in mass-weighted distance, and give 1.65 eV to phonons, so the emission peaks at 1.31 eV. Of that relaxation, 0.50 eV is the correction for the cell's size, mostly for the ions' polarisation beyond it. The motion and its forces are only those within the cell. By the forces that set off that motion, the phonons' mean energy is 35 meV, and so the Huang–Rhys factor is 47. That makes the band 0.57 eV wide at half its height in the cold, and 0.74 eV at 300 K. The two states' parabolas cross 0.26 eV up, which is the classical barrier to capture without light. Any error in HSE06's gap passes into these energies. Stiff modes rule the phonons' mean energy, and far softer ones the atoms' motion, so that Huang–Rhys factor can't be trusted. The electron is taken from its band's edge, though by this method it first traps itself in this crystal, by 1.89 eV, which would lower the zero-phonon line by as much. In our tests in GaN, this method's emission peaks were 0.15 to 0.9 eV too low.", "At a charge of −3 the defect has more electrons than its kind usually holds. The extra electrons may be trapped on the host's atoms beside it, and no run shows whether they would be lower if trapped far away.", "At a charge of −3, but for the move of the conduction-band bottom to HSE06's, electrons are bound hardly more deeply than in the perfect crystal, if at all, and may lie on the host. So that charge isn't counted. Whether a charge more negative than −1 is stable isn't known, since that turns on an energy that this method can't give.", "These numbers aren't settled, and are only for information. With the Fermi level at the valence-band top, the formation energy came out at 5.67 eV at a charge of −2 and 7.35 eV at −3. Counted from the valence-band top, the runs put the level (−1/−3) at 2.53 eV.", "F₂ is taken as no richer than at 1000 K and 1 bar, and all else is at 0 K. With the Fermi level less than 0.48 eV above the valence-band top, or less than 2.48 eV below the conduction-band bottom, its energy is below zero, so it would form until it had pushed the Fermi level back. No growth is in equilibrium with so unstable a crystal. Its own atoms' chemical potentials are on average 0.28 eV higher than those that are used, and one element's may be many times that, which would shift the formation energies, but not the levels.", "By this method, the last hole at a charge of +1 is bound hardly more deeply, if at all, than one that traps itself in the perfect crystal, which gains 1.58 eV with its self-interaction avoided. So it may belong or pass to the host, and that charge may not be stable. Only the nearest neighbours are listed, so longer bonds may be left out. HSE06 often makes so wide a gap too narrow, by a few tenths of an eV or, in the widest, by over 2 eV, so levels may lie further from one edge or both than is given, and one just inside the true gap may be missed. The edges' error also passes into the formation energies of charged states, and of those with a shallow or localised carrier."]}, "run_times": {"this_property": ["Our DFT code, r²SCAN single point, 2 runs (8 atoms): 5 s (81 k-points) and 8 s (320 k-points) on 4 vCPUs (AMD EPYC).", "Our DFT code, HSE06 single point with band energies (8 atoms, 54 k-points, bands at 2 k-points): 19 s on 16 vCPUs (AMD EPYC).", "Our DFT code, r²SCAN single point with band energies (8 atoms, 160 k-points, bands at 4 k-points): 5 s on 4 vCPUs (AMD EPYC).", "Our DFT code, r²SCAN DFPT Γ-point phonons, permittivity and Born charges with their ground state (8 atoms, 81 k-points, further k-points of its own for the field's response): 23 s on 16 vCPUs (AMD EPYC).", "pydefect, finite-size charge corrections, 12 runs: 2 to 3 s each on 4 vCPUs, summing to 27 s.", "Its runs, timed or not, include those on the perfect crystal, and any on an element, but not those behind its hull of competing phases."]}}